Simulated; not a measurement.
{"formula": "Ba3SbN", "space_group": "P6_3/mmc", "property": "band gap under pressure", "method": {"name": "r²SCAN+rVV10, from cells of slightly less and more volume with the shape and atoms relaxed, at 0 K", "program": "dft", "known_error": "In our tests of r²SCAN on nine mostly stiff crystals without moments, the gap's dE/d ln V was on average 1.0 eV from the measured one and its dE/dP 7 meV per GPa, though a soft crystal's error per GPa can be many times that."}, "notes": ["The slopes leave out spin–orbit coupling, which can change them.", "The remaining notes are on the crystal's structure and ground state.", "Without spin–orbit coupling, a narrow gap in r²SCAN+rVV10 of a compound of Sb, Te, Hg or Tl can be too wide as well as too narrow."], "caution": "The crystal's structure or ground state is in some doubt; see the notes after the results.", "structure": {"cell": {"a": 7.529, "c": 6.627}, "sites": [["Ba", "6h", 0.8396, 0.6792, 0.25], ["Sb", "2c", "1/3", "2/3", 0.25], ["N", "2a", 0, 0, 0]], "relaxed_in": "r²SCAN+rVV10", "starting_structure": "a calculated one from the Materials Project"}, "values": {"gap_slope_with_pressure_meV_per_GPa": -63.7, "gap_slope_with_log_volume_eV": 1.99, "least_direct_gap_slope_with_log_volume_eV": 1.99, "hydrostatic_bulk_modulus_GPa": 31.2}, "ground_state": {"method": "r²SCAN+rVV10", "program": "dft", "energy_above_hull_meV_per_atom": 0, "band_gap_eV": 1.05, "band_gap_with_spin_orbit_eV": 0.96, "magnetic_order": "none"}, "notes_on_the_results": {"notes": ["With 2% less and more volume (steps of 0.02 in ln V), and the shape and atoms relaxed, the pressure changes by +0.65 and −0.60 GPa, which is a bulk modulus of 31.2 GPa. Each 1% of volume changes a by 0.35% and c by 0.29%.", "The r²SCAN+rVV10 gap changes by −41 meV when squeezed and by +38 meV when stretched, so dE/d ln V is 1.99 eV and dE/dP is −63.7 meV per GPa.", "The gap stays direct, so the least direct gap has nearly the same slope.", "The remaining notes are on the crystal's structure and ground state.", "Learned potentials relaxed some other structures of this formula and put them higher, and DFT didn't calculate them, so one may still be lower."]}, "run_times": {"this_property": ["r²SCAN+rVV10 relaxation in a fixed cell, 5 runs (10 atoms, 150 k-points): from 6 s (1 step) to 9 s (2 steps) on 16 vCPUs (AMD EPYC), summing to 39 s.", "r²SCAN+rVV10 single point with band energies, 3 runs (10 atoms, 36 k-points, bands at 28 k-points): 12 to 31 s each on 4 vCPUs, summing to 72 s.", "Together these used 15 vCPU-minutes."]}}